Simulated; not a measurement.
{"formula": "La5Ag4", "space_group": "C2/m", "property": "plasma frequency and Fermi velocity", "method": {"name": "r²SCAN", "program": "The DFT code and BoltzTraP2 26.3.1", "known_error": "In our tests on 28 metals, its plasma frequencies missed the measured ones by 13% in the median and were mostly too high, most of all in the magnets Fe and FeSn, at 1.7 and 2.6 times the measured."}, "notes": ["BoltzTraP2 interpolated the bands from 2438 irreducible k-points. The sums over the Fermi surface are at 300 K, without spin–orbit coupling. The plasma frequency is Drude's, unscreened. All electrons are taken to have one mean free path λ, which isn't calculated. Correlations that make electrons heavier are left out.", "These are the figures of the magnetic order that is given, and can change much with that order.", "The remaining notes are on the crystal's structure and ground state.", "r²SCAN can give a metal moments that are too large, or that the real one lacks, and can choose the wrong order."], "structure": {"cell": {"a": 12.301, "b": 4.077, "c": 11.532, "beta": 109.39}, "sites": [["La", "2a", 0, 0, 0], ["La", "4i", 0.1147, 0, 0.3914], ["La", "4i", 0.239, 0, 0.829], ["Ag", "4i", 0.3939, 0, 0.3943], ["Ag", "4i", 0.4667, 0, 0.1824]], "relaxed_in": "r²SCAN", "starting_structure": "a calculated one from the Alexandria database"}, "values": {"plasma_frequency_eV": 2.04, "rms_fermi_velocity_1e5_m_per_s": 2.23, "resistivity_times_mean_free_path_1e-16_ohm_m2": 28.8, "lowest_plasma_frequency_eV": 1.51, "highest_plasma_frequency_eV": 2.3, "resistivity_times_mean_free_path_along_best_axis_1e-16_ohm_m2": 23.6, "resistivity_times_mean_free_path_along_worst_axis_1e-16_ohm_m2": 46.6}, "ground_state": {"method": "r²SCAN", "program": "dft", "energy_above_hull_meV_per_atom": 41, "magnetic_order": "antiferromagnetic"}, "notes_on_the_results": {"notes": ["The plasma frequency is 2.30 eV along b, 2.23 at 9° from a and 1.51 at 9° from the normal to the ab plane, with a root mean square of 2.04. On their own k-mesh, these sums have 0.97 states per eV and atom at the Fermi level.", "The resistivity times λ is 23.6 × 10⁻¹⁶ Ω m² along b, 24.8 at 9° from a and 46.6 at 9° from the normal to the ab plane, with a harmonic mean of 28.8."]}, "run_times": {"this_property": ["r²SCAN single point with band energies, 14 runs (18 atoms, 192 k-points, spin-polarised): from 2.2 min (bands at 43 k-points) to 6.0 min (bands at 320 k-points) on 16 vCPUs (AMD EPYC), summing to 62 min.", "BoltzTraP2, band interpolation and Boltzmann transport, 5 runs (18 atoms): from 5 s (28 bands, 43 irreducible k-points) to 39 s (30 bands, 2,438 irreducible k-points) on 4 vCPUs (AMD EPYC), summing to 65 s.", "Together these used 17 vCPU-hours."]}}